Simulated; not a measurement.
{"formula": "Ba2Cr3As2O2", "space_group": "I4/mmm", "property": "orbital make-up of the electronic states", "method": {"name": "r²SCAN, with Löwdin's projections of the states", "program": "our DFT code", "known_error": "In our tests on 61 crystals, our DFT code and VASP agreed within 0.05 eV on a centre and 1 point on a share nine times in ten, but another choice of orbitals often changes a share by 10 to 60% of itself, and typically moves a centre by 0.1 eV, or by 0.3 for an early metal's d and 0.7 for a metal's p."}, "notes": ["Our DFT code projects the states on free atoms' orbitals, made orthogonal by Löwdin's method, and our own script averages over energy, so counts and shares are approximate.", "A shell's centre is the mean energy of the middle 80% of its filled states, over all its element's atoms, and its marks are the means around their 10% and 90% points. Its count includes its share of the bonds, so a formally empty shell has one too.", "What a shell has below the lowest energy that is counted, as in the 2s bands of N, O and F, is left out, so its count can be short.", "Energies are from the Fermi level, and states are counted down to −12 eV, or −17 for Ba 5p and As 4s. A shell may have gaps between its marks, so its centre is a mean and needn't be a level. Weight in a distant band can pull a mark far out, and the centre too.", "Densities of states are of both spins, and are converged to about 5%, except beside narrow peaks and in dips. Those at the Fermi level are averaged over about 0.1 eV, so beside a steep edge they take in its tail.", "The rest of the states lies in shells that aren't named, such as most elements' outer s, or in no orbital, as between the atoms. Most metals' empty p shells aren't projected on, so their neighbours' counts and shares take in part of that weight.", "The empty d shell of Ba is projected on for the shares, and not for the counts.", "The d shell of Ba is wide enough to take in part of the neighbours' states, so its weight at the Fermi level can be too high.", "These states are calculated without spin–orbit coupling, which would split Ba 5p.", "The remaining notes are on the crystal's structure and ground state.", "r²SCAN can give a metal moments that are too large, or that the real one lacks, and can choose the wrong order.", "r²SCAN's large moments on Cr made several metals' volumes over 5% too large in our tests.", "r²SCAN puts the magnetic metals Cr, Fe and Co too low in energy beside many of their compounds, so this crystal's energy above the hull may be too high."], "values": {"filled_shells": {"Ba 5p": {"electrons_per_atom": 5.9, "centre_eV": -12.92, "lower_mark_eV": -13.4, "upper_mark_eV": -11.6}, "Cr 3d": {"electrons_per_atom": 4.8, "centre_eV": -1.89, "lower_mark_eV": -4.2, "upper_mark_eV": -0.5}, "As 4s": {"electrons_per_atom": 1.7, "centre_eV": -10.78, "lower_mark_eV": -11.9, "upper_mark_eV": -8.0}, "As 4p": {"electrons_per_atom": 4.2, "centre_eV": -2.81, "lower_mark_eV": -4.3, "upper_mark_eV": -0.8}, "O 2p": {"electrons_per_atom": 5.2, "centre_eV": -3.89, "lower_mark_eV": -5.3, "upper_mark_eV": -2.2}}, "states_at_the_fermi_level_per_eV_per_atom": 0.4, "mean_states_per_eV_per_atom_in_ranges_from_the_fermi_level": {"−1.5 to 0 eV": 0.71, "−0.3 to 0 eV": 0.39, "0 to 0.3 eV": 0.39, "0 to 1.5 eV": 0.18}, "shares_at_the_fermi_level_percent": {"Cr 3d": 62, "As 4p": 26, "Ba 5d": 5, "As 4s": 1, "O 2p": 1, "the rest": 5}, "states_at_the_fermi_level_per_eV_per_atom_of_its_element": {"Ba 5d": 0.096, "Cr 3d": 0.74, "As 4s": 0.02, "As 4p": 0.47, "O 2p": 0.017}}, "structure": {"cell": {"a": 4.089, "c": 20.634}, "sites": [["Ba", "4e", 0, 0, 0.4109], ["Cr", "2a", 0, 0, 0], ["Cr", "4d", 0, 0.5, 0.25], ["As", "4e", 0, 0, 0.1768], ["O", "4c", 0, 0.5, 0]], "relaxed_in": "r²SCAN", "starting_structure": "a calculated one from the Open Quantum Materials Database"}, "ground_state": {"method": "r²SCAN", "program": "our DFT code", "energy_above_hull_meV_per_atom": 17, "magnetic_order": "antiferromagnetic"}, "notes_on_the_results": {"notes": ["Within 1.5 eV of the Fermi level the density of states, per eV and atom and averaged over about 0.1 eV, is highest (1.06) at −1.40 eV. It stays above half of that from −1.83 to −0.28 eV. Within 1.5 eV of the Fermi level it is lowest (0.014) at +1.05 eV."]}, "run_times": {"this_property": ["Our DFT code, r²SCAN single point with density of states, 2 runs (18 atoms, 243 k-points, 1,024-point k-mesh for the density of states, spin-polarised): 66 s to 2.4 min each on 16 vCPUs (AMD EPYC).", "Of these, the runs added for the analysis of the shells used 18 vCPU-minutes.", "Of these, the runs added for the analysis of the Fermi level used 38 vCPU-minutes."]}}